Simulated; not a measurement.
{"formula": "SrCaO2", "space_group": "I4_1/amd", "property": "point defect", "of": {"defect": "Li on Sr's site"}, "method": {"name": "DD-RSH-CAM supercell at one k-point, with the atoms held where r²SCAN left them after a search in PBEsol, and corrected for its size", "program": "VASP 6.6.1, with our DFT code for the band gap and the permittivities, and pydefect 0.10.1 for the correction", "known_error": "Four deep acceptors' levels were 0.4 to 1.2 eV deeper than measured."}, "notes": ["Charges from +1 to −1 were calculated, in a supercell of 64 atoms whose images lie 10.0 Å apart. There, at one mean-value k-point, away from Γ, VASP relaxed eleven defect structures with PBEsol, and then, with r²SCAN, the best at each charge that the defect held. A relaxation stops, often at its first step in the second functional, once it is predicted to gain under 4 meV more in the first or 8 meV in the second, and that gain is counted. One that runs out of steps may have up to 50 meV left. The size correction (after Kumagai and Oba) uses a static permittivity of 16 to 22 by axis.", "This Li has no valence electron left to give once the defect's charge is −1, so at +1 the further holes are on the host's atoms. Only the nearest neighbours are listed, so longer bonds may be left out.", "The remaining notes are on the crystal's structure and ground state.", "The gap in r²SCAN is typically 20 to 30% too narrow, by our tests."], "caution": "Some of these results are doubtful; see the notes after them.", "values": {"host_band_gap_eV": 6.68, "stable_charges": [1, 0, -1], "further_charges_may_be_stable": true, "transition_levels": [{"charges": "+1/0", "above_valence_band_eV": 1.3, "below_conduction_band_eV": 5.39}, {"charges": "0/-1", "above_valence_band_eV": 1.93, "below_conduction_band_eV": 4.75}]}, "structure": {"origin_choice": 2, "cell": {"a": 5, "c": 9.926}, "sites": [["Sr", "4a", 0, 0.75, 0.125], ["Ca", "4b", 0, 0.25, 0.375], ["O", "8e", 0, 0.25, 0.1351]], "relaxed_in": "r²SCAN", "starting_structure": "a calculated one from the Alexandria database"}, "ground_state": {"method": "r²SCAN", "program": "our DFT code", "energy_above_hull_meV_per_atom": 35, "magnetic_order": "none"}, "notes_on_the_results": {"notes": ["VASP then ran DD-RSH-CAM on three of the defect's structures and on the perfect cell, with the atoms held. Those are the states that were stable in r²SCAN or might become so, and the hybrid hasn't tested any other charge. The valence-band top is the perfect cell's highest level, moved by r²SCAN's step from its k-point to the true top, and the gap of 6.7 eV is DD-RSH-CAM's by our DFT code. DD-RSH-CAM's share of exact exchange falls from 100% at short range to 28% at long range, which is the inverse of the crystal's electronic permittivity, and is half way between at 0.3 Å.", "As the Fermi level rises through the gap, the defect's charge goes from +1 to 0, then −1. (+1/0) lies 1.30 eV above the valence-band top and 5.39 eV below the conduction-band bottom. (0/−1) lies 1.93 eV above the valence-band top and 4.75 eV below the conduction-band bottom.", "Counting from the valence-band top, the study from r²SCAN's energies, in HSE06's gap of 5.0 eV, has (0/−1) at 0.95 eV. That puts (0/−1) 4.07 eV below HSE06's conduction-band bottom. That study's energy at a charge of 0 isn't plain r²SCAN's, whose self-interaction tends to spread a carrier. The trapped hole's energy is taken from its orbital, as calculated in the same structure without that carrier.", "At a charge of −1, it has 4 O at 2.12 to 2.68 Å, where Sr had 6 O at 2.50 to 2.58 Å (of which 2 O are now 2.84 to 2.87 Å away), and lies 0.4 Å off the site. At a charge of 0, with one unpaired electron and 88% of the atoms' spin on one O, it has 3 O at 2.05 to 2.55 Å, where Sr had 6 O at 2.50 to 2.58 Å (of which 3 O are now 2.81 to 3.03 Å away), and lies 0.6 Å off the site. At a charge of +1, it has 6 O at 2.02 to 2.74 Å, where Sr had 6 O at 2.50 to 2.58 Å, and lies 0.3 Å off the site, and 2 O atoms have moved 1.0 Å towards the defect's site, and two O have formed a bond of 1.55 Å.", "At a charge of +1, DD-RSH-CAM leaves a force of 1.2 eV/Å, net of any in the perfect cell, on an atom, so that state might gain up to some tenths of an eV by relaxing. With self-interaction taken out, the study in r²SCAN traps a hole 0.95 eV from the valence-band top, at a charge of 0. Methods can differ by half an eV or more on such a carrier, even on one structure.", "No starting structure put a second hole into the first one's distortion, so a state with two may lie lower than any here, which would deepen its level or add one.", "In the study in r²SCAN, the last hole at a charge of +1 is bound hardly more deeply, if at all, than one that traps itself in the perfect crystal, which gains 0.45 eV with its self-interaction avoided. So it may belong or pass to the host, and that charge may not be stable. In our tests on nine oxides of Zn, Cd or main-group metals, DD-RSH-CAM's gap was always wider than the measured one, by 0.7 eV on average. So this gap may be too wide, and levels may lie nearer one edge or both than is given.", "The remaining notes are on the crystal's structure and ground state.", "Another structure of this formula, one from Alexandria in space group R-3m, lies 6 meV per atom below the crystal."]}, "run_times": {"this_property": ["Our DFT code, r²SCAN DFPT permittivity and Born charges with their ground state (8 atoms, 75 k-points, further k-points of its own for the field's response): 15 s on 4 vCPUs (AMD EPYC).", "Our DFT code, RPA@r²SCAN dielectric matrix at one q-point with its ground state (8 atoms, 9 k-points, 1,114 empty bands, 150 eV screening cutoff): 16 s on 16 vCPUs (AMD EPYC).", "Our DFT code, DD-RSH-CAM single point (8 atoms, 75 k-points): 10 s on 16 vCPUs (AMD EPYC).", "Our DFT code, DD-RSH-CAM's screened stand-in single point with band energies (8 atoms, 75 k-points, bands at 1 k-point): 13 s on 16 vCPUs (AMD EPYC).", "Our DFT code, r²SCAN single point (8 atoms, 75 k-points): 4 s on 4 vCPUs (AMD EPYC).", "Our DFT code, HSE06 single point with band energies (8 atoms, 75 k-points, bands at 1 k-point): 17 s on 16 vCPUs (AMD EPYC).", "Our DFT code, r²SCAN single point with band energies (8 atoms, 147 k-points, bands at 4 k-points): 5 s on 4 vCPUs (AMD EPYC).", "Our DFT code, r²SCAN DFPT Γ-point phonons, permittivity and Born charges with their ground state (8 atoms, 75 k-points, further k-points of its own for the field's response): 26 s on 4 vCPUs (AMD EPYC).", "pydefect, finite-size charge corrections, 21 runs: 2 to 4 s each on 4 vCPUs (AMD EPYC), summing to 57 s.", "Its runs, timed or not, include those on the perfect crystal, and the semilocal search for the defect's structures."]}}